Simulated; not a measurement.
{"formula": "Zr3Ru4Zn", "space_group": "P4/mmm", "property": "electric field gradients and quadrupole couplings", "method": {"name": "r²SCAN", "program": "dft", "known_error": "In our tests on 74 crystals, 83 quadrupole couplings of various elements lay typically 10% from the measured ones, and within 25% four times in five, though small ones can be far off."}, "notes": ["The gradients are for atoms at rest. Vzz is the tensor's principal value of largest size. A coupling is the size of eQVzz/h, for the isotope's tabulated quadrupole moment Q (Stone, IAEA, INDC(NDS)-0833, 2021). A site's number counts its element's sites in the structure's order."], "values": {"sites": {"Zr1": {"Vzz_1e21_V_per_m2": -0.65, "asymmetry": 0.0, "isotope": "91Zr", "quadrupole_coupling_size_MHz": 2.75, "highest_NQR_line_MHz": 0.824}, "Zr2": {"Vzz_1e21_V_per_m2": null}, "Ru1": {"Vzz_1e21_V_per_m2": null}, "Ru2": {"Vzz_1e21_V_per_m2": -4.82, "asymmetry": 0.0, "isotope": "101Ru", "quadrupole_coupling_size_MHz": 53.6, "highest_NQR_line_MHz": 16.1}, "Zn": {"Vzz_1e21_V_per_m2": -0.65, "asymmetry": 0.0, "Vzz_axis": "along c (towards a neighbouring Zr)", "isotope": "67Zn", "quadrupole_coupling_size_MHz": 1.9, "highest_NQR_line_MHz": 0.571}}}, "structure": {"cell": {"a": 3.237, "c": 12.462}, "sites": [["Zr", "1a", 0, 0, 0], ["Zr", "2g", 0, 0, 0.2661], ["Ru", "2h", 0.5, 0.5, 0.1292], ["Ru", "2h", 0.5, 0.5, 0.388], ["Zn", "1b", 0, 0, 0.5]], "relaxed_in": "r²SCAN", "starting_structure": "a calculated one from the Alexandria database"}, "ground_state": {"method": "r²SCAN", "program": "dft", "energy_above_hull_meV_per_atom": 22, "magnetic_order": "none"}, "notes_on_the_results": {"notes": ["In 10²¹ V/m², Vzz comes out as −0.04 (asymmetry 0.00) at Zr2 and +0.65 (asymmetry 0.00) at Ru1. That isn't given as a value, since it changes much with the k-points.", "At Zr1 and Ru2, a coarser mesh of k-points may change the gradient by up to a quarter, or by 0.04 × 10²¹ V/m² where it is small.", "The remaining notes are on the crystal's structure and ground state.", "Another structure of this formula, one built by analogy with a form of Zr₃Ru₄In, in space group R-3m, lies 20 meV per atom below the crystal."]}, "run_times": {"this_property": ["r²SCAN single point with electric field gradients (8 atoms, 3,240 k-points): 11 s on 16 vCPUs (AMD EPYC).", "r²SCAN single point with electric field gradients (8 atoms, 1,452 k-points): 35 s on 4 vCPUs (Intel Xeon).", "Together these used 5.3 vCPU-minutes."]}}